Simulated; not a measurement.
{"formula": "Na2MnGe2Se6", "space_group": "I4/mcm", "property": "relaxed structure and ground state", "method": {"name": "revPBE+D3", "program": "dft", "in_general": "The crystal is relaxed with density functional theory in a plane-wave PAW code, using revPBE+D3, with spin. That is revPBE, a GGA functional, with the D3(BJ) correction for dispersion forces. DFT starts from a learned potential's guess (PET-MAD or PET-OMat) where that lies near the starting structure, and from the starting structure too where the guess goes far. A few collinear magnetic orders are tried wherever a moment survives, and the relaxation keeps the starting symmetry unless such an order lowers it. All this is at 0 K, for perfectly ordered crystals, without zero-point energy, spin–orbit coupling or a Hubbard U."}, "caution": "Some of these results are doubtful; see the notes after them.", "structure": {"cell": {"a": 7.542, "c": 18.659}, "sites": [["Na", "8f", 0, 0, 0.1049], ["Mn", "4b", 0, 0.5, 0.25], ["Ge", "8g", 0, 0.5, 0.0864], ["Se", "8h", 0.1711, 0.6711, 0], ["Se", "16l", 0.1786, 0.6786, 0.3383]], "relaxed_in": "revPBE+D3", "starting_structure": "a measured one from the Crystallography Open Database", "before_relaxation": {"space_group": "I4/mcm", "cell": {"a": 7.772, "c": 19.077}, "sites": [["Na", "8f", 0, 0, 0.113], ["Mn", "4b", 0, 0.5, 0.25], ["Ge", "8g", 0, 0.5, 0.0842], ["Se", "8h", 0.1624, 0.6624, 0], ["Se", "16l", 0.1705, 0.6705, 0.3423]]}}, "values": {"volume_Å3_per_atom": 24.12, "density_g_per_cm3": 4.51, "formation_energy_eV_per_atom": -0.606, "band_gap_eV": 0.99, "least_direct_gap_eV": 1.03, "magnetic_order": "antiferromagnetic", "net_spin_moment_μB_per_formula_unit": 0.0, "largest_atomic_spin_moment_μB": 4.07}, "measured": ["Measured at 153 K: a = 7.772 Å and c = 19.077 Å (Zhou et al., Journal of Materials Chemistry C, 2016; COD 7235124). The relaxed volume is 7.9% smaller. In the measured cell, the relaxed fractional coordinates put every atom within 0.16 Å of its measured place."], "notes_on_the_results": {"notes": ["Relaxed Na₂MnGe₂Se₆: space group I4/mcm, 22 atoms in the primitive cell, 24.12 Å³ per atom, 4.51 g/cm³", "Neighbours: Na has 8 Se (4 at 2.97 and 4 at 3.41 Å). Mn has 4 Se at 2.52 Å [MnSe₄ tetrahedron, angles 98 to 115°]. Ge has 4 Se (2 at 2.37 and 2 at 2.43 Å) [GeSe₄ tetrahedron, angles 97 to 113°]. Se1 has 2 Ge at 2.43 Å (83° apart) and 4 Na at 3.41 Å. Se2 has 1 Ge at 2.37 Å, 1 Mn at 2.52 Å (Ge–Se–Mn 77°) and 2 Na at 2.97 Å. The shortest Mn–Ge distance is 3.05 Å, Ge–Ge 3.22 Å, Na–Ge 3.79 Å and Na–Na 3.91 Å.", "DFT ends in this structure both from the starting structure and from a learned potential's guess.", "Formation energy: −0.606 eV per atom, from bcc Na (space group Im-3m), antiferromagnetic γ-Mn (space group I4/mmm, not its usual form), Ge (space group Fd-3m) and trigonal Se (space group P3_121).", "D3's coefficients for Mn aren't steady in this crystal. As its lengths go from 85% to 102%, their change moves D3's energy by 56 meV per atom, by the program s-dftd3. In our tests of HSE06+D3, crystals in which it moved by over 8 meV per atom typically came out 2% larger in volume than in r²SCAN+rVV10, and others 3% smaller. So this cell and its energy may be false.", "Magnetism: antiferromagnetic, with no net moment. Spins are opposed in all of the Mn–Mn pairs at 5.33 Å and in none at 7.54 Å. The spins form alternating (100) layers, 3.8 Å apart. The moments within atomic spheres, whose radii are about 0.4 of each atom's shortest bond and so grow with it, are Mn ±4.07 μB.", "This is the lowest state found from seven collinear starts. On the structure relaxed from parallel spins, rougher runs with fewer k-points give the states these energies in meV per Mn, by the share of Mn–Mn pairs that are opposed: this order (all at 5.33 Å and none at 9.33 Å), −23; half at 5.33 Å and half at 9.33 Å, −15.0; all at 5.33 Å and all at 9.33 Å, −13.7; half at 5.33 Å and none at 9.33 Å, −13.4; parallel, 0. With the full k-points, and relaxed only where that promised a gain, this state lies 23 meV per Mn below parallel spins. Relaxing this order promised next to no gain, so its structure is the one to which the parallel start relaxed. The list leaves out further states, from −13.3 up.", "Band gap (revPBE+D3): 0.99 eV, indirect. The least direct gap is 1.03 eV. That is in the zone of the magnetic cell, which is twice as large as the crystal's primitive cell and folds its bands."], "on_the_method": {"caveats": ["D3's coefficients for Mn aren't steady in this crystal. As its lengths go from 85% to 102%, their change moves D3's energy by 56 meV per atom, by the program s-dftd3. In our tests of HSE06+D3, crystals in which it moved by over 8 meV per atom typically came out 2% larger in volume than in r²SCAN+rVV10, and others 3% smaller. So this cell and its energy may be false.", "D3's coefficients change steeply with this crystal's size, which may have given it a false cell, energy, modulus or magnetic order."]}}, "run_times": {"this_calculation": ["revPBE+D3 single point, 11 runs (spin-polarised): from 31 s (22 atoms, 16 k-points) to 66 s (22 atoms, 72 k-points) on 4 vCPUs (Intel Xeon), summing to 9.1 min.", "revPBE+D3 single point, 4 runs (44 atoms, spin-polarised): from 19 s (16 k-points, light settings) to 42 s (32 k-points, light settings) on 16 vCPUs, summing to 2.0 min.", "revPBE+D3 relaxation, 2 runs (22 atoms, spin-polarised): 9 s (3×3×3 k-mesh, 2 steps) and 23 s (32 k-points, 7 steps) on 16 vCPUs (Intel Xeon).", "revPBE+D3 relaxation (22 atoms, 9 k-points, spin-polarised, 6 steps): 32 s on 4 vCPUs (Intel Xeon).", "revPBE+D3 single point with band energies, 2 runs (44 atoms, 36 k-points, spin-polarised): 63 s (bands at 22 k-points) and 98 s (bands at 31 k-points) on 16 vCPUs (Intel Xeon).", "s-dftd3, D3 dispersion energies at several volumes (22 atoms): 1 s on 4 vCPUs (AMD EPYC).", "Together these used 2.0 vCPU-hours."]}}